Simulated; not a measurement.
{"formula": "C10H19N2O5P", "space_group": "P-1", "property": "spin–orbit splittings at the band edges", "method": {"name": "r²SCAN with spin–orbit coupling", "program": "dft", "known_error": "In our tests on 11 semiconductors with no atom heavier than tellurium, r²SCAN's split-off energies were typically 5% under the measured ones (in Carrier and Wei, arXiv:cond-mat/0403409), while its gaps are usually too narrow, and its spin splittings have had only one test against measurement (Sakano et al., arXiv:1205.3005)."}, "notes": ["The bands, and so the gap, were made self-consistent with spin–orbit coupling, with no atom moved.", "The crystal has an inversion, which with time reversal keeps every level twofold, so no band's spins are split.", "Coordinates of k are in the reciprocal axes of the conventional cell.", "The remaining notes are on the crystal's structure and ground state.", "In a crystal of molecules, the gap in r²SCAN+rVV10 was typically 35 to 45% narrower than by G₀W₀ in our tests."], "caution": "The crystal's structure or ground state is in some doubt; see the notes after the results.", "values": {"r²SCAN_gap_without_the_coupling_eV": 5.72, "r²SCAN_gap_with_the_coupling_eV": 5.72, "valence_top_at": "zone-boundary point k = (0, 0.5, 0)", "conduction_bottom_at": "zone-boundary point k = (0, 0, 0.5)", "valence_spin_splitting_meV": 0, "valence_spin_splitting_coefficient_α_eV_Å": 0, "conduction_spin_splitting_meV": 0, "conduction_spin_splitting_coefficient_α_eV_Å": 0}, "structure": {"cell": {"a": 8.541, "b": 8.64, "c": 9.602, "alpha": 98.88, "beta": 103.17, "gamma": 113.9}, "sites": [["C", "2i", 0.048, 0.1902, 0.4011], ["C", "2i", 0.0802, 0.7304, 0.6228], ["C", "2i", 0.1819, 0.2699, 0.5575], ["C", "2i", 0.1864, 0.0966, 0.2304], ["C", "2i", 0.2766, 0.8865, 0.228], ["C", "2i", 0.275, 0.938, 0.0837], ["C", "2i", 0.2394, 0.7997, 0.5682], ["C", "2i", 0.2667, 0.8392, 0.7326], ["C", "2i", 0.347, 0.4438, 0.5997], ["C", "2i", 0.3655, 0.2772, 0.5952], ["H", "2i", 0.0319, 0.9514, 0.6157], ["H", "2i", 0.0089, 0.5077, 0.8696], ["H", "2i", 0.0179, 0.5904, 0.614], ["H", "2i", 0.1154, 0.2479, 0.6414], ["H", "2i", 0.1397, 0.3052, 0.2295], ["H", "2i", 0.21, 0.7464, 0.216], ["H", "2i", 0.161, 0.8381, -0.0113], ["H", "2i", 0.2617, 0.1833, 0.0532], ["H", "2i", 0.2544, 0.9067, 0.5181], ["H", "2i", 0.3011, 0.9731, 0.7896], ["H", "2i", 0.375, 0.5041, 0.5116], ["H", "2i", 0.2801, 0.7066, 0.5194], ["H", "2i", 0.385, 0.5343, 0.7072], ["H", "2i", 0.3243, 0.7722, 0.7978], ["H", "2i", 0.4128, 0.9491, 0.3083], ["H", "2i", 0.4069, 0.2317, 0.5051], ["H", "2i", 0.4003, 0.9648, 0.06], ["H", "2i", 0.4178, 0.2549, 0.6997], ["H", "2i", 0.5212, 0.6526, 0.0474], ["P", "2i", 0.2326, 0.4658, -0.0086], ["O", "2i", 0.1443, 0.443, 0.1123], ["O", "2i", 0.0993, 0.4679, 0.8492], ["O", "2i", 0.1734, 0.9644, 0.2885], ["O", "2i", 0.2884, 0.3252, 0.9465], ["O", "2i", 0.4021, 0.6539, 0.0426], ["N", "2i", 0.1343, 0.2097, 0.2841], ["N", "2i", 0.2551, 0.0984, 0.1199]], "relaxed_in": "r²SCAN+rVV10", "starting_structure": "a measured one from the Crystallography Open Database"}, "ground_state": {"method": "r²SCAN+rVV10", "program": "dft", "energy_above_hull_meV_per_atom": 175, "magnetic_order": "none"}, "notes_on_the_results": {"notes": ["Without the coupling, neither edge is a threefold level that lies clear of the other bands, so no split-off energy is given.", "The remaining notes are on the crystal's structure and ground state.", "The crystal's relaxation moved far from the starting structure.", "Its volume ends 10% smaller than in the measured structure from which it began. The calculation leaves out thermal and zero-point expansion."]}, "run_times": {"this_property": ["r²SCAN single point, 2 runs (74 atoms): 16 s (18 k-points) and 22 s (72 k-points) on 16 vCPUs.", "r²SCAN single point with band energies, 2 runs (74 atoms, 18 k-points): 12 s (bands at 14 k-points) and 30 s (bands at 78 k-points) on 16 vCPUs (AMD EPYC).", "r²SCAN+SOC single point with band energies (74 atoms, 18 k-points, with a search for the band edges over many further k-points): 24 s on 16 vCPUs (AMD EPYC).", "Together these used 28 vCPU-minutes."]}}